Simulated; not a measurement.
{"formula": "ScCuGa2", "space_group": "Pnma", "property": "relaxed structure and formation energy", "method": {"name": "r²SCAN", "program": "dft", "known_error": "On alloys and other crystals with few anions or none in our tests, it missed measured formation enthalpies by 0.05 eV per atom and volumes by 1.5% on average. Its competing phases and elements may have used any of our builds. Put on one zero, their energies agreed within 0.13 meV per atom in nine of ten, but about one magnetic run in fifty ended in another state."}, "notes": ["A learned potential took the relaxation's first steps, and DFT finished it. No distortion of lower symmetry was looked for, except any that an order of spins or orbitals brings, so the crystal may be unstable against one.", "The hull is built from a list of measured and predicted phases of these elements, in the same method. Most of those were relaxed by a learned potential and then loosely by DFT, which in a few left the potential's cell as it was.", "In our tests the cohesive energies of 22 transition metals missed by 0.4 eV per atom on average, and a compound carries its elements' errors in proportion.", "The states at the Fermi level are averaged over about 0.1 eV.", "A label such as Ga1 counts that element's sites, in the structure's order.", "The formation energy is relative to hcp Sc (ferromagnetic in r²SCAN, unlike the real metal; the moments lower that metal by about 40 meV per Sc atom), fcc Cu and α-Ga."], "values": {"formation_energy_eV_per_atom": -0.514, "energy_above_hull_meV_per_atom": 0, "cohesive_energy_eV_per_atom": 3.91, "band_gap_eV": 0.0, "states_at_fermi_level_per_eV_per_atom": 0.36, "unenhanced_sommerfeld_coefficient_mJ_per_K2_per_mol_of_atoms": 0.86, "density_g_per_cm3": 6.47, "volume_Å3_per_atom": 15.91, "magnetic_order": "none", "dimensions_of_bonding": 3, "is_polar": false, "nearest_neighbours_Å": {"Cu–Ga": 2.46, "Sc–Ga": 2.84}, "neighbours": {"Sc": "10 Ga at 2.84 to 3.56 Å, 5 Cu (1 at 2.87, 2 at 2.93 and 2 at 3.29 Å) and 2 Sc at 3.58 Å", "Cu": "5 Ga at 2.46 to 2.53 Å, 5 Sc (1 at 2.87, 2 at 2.93 and 2 at 3.29 Å) and 2 Cu at 2.90 Å [distorted cuboctahedron]", "Ga1": "2 Cu at 2.46 and 2.51 Å, 3 Ga (2 at 2.59 and 1 at 2.69 Å) and 4 Sc (2 at 2.84 and 2 at 2.94 Å)", "Ga2": "3 Cu (1 at 2.47 and 2 at 2.53 Å), 3 Ga (2 at 2.59 and 1 at 2.69 Å) and 4 Sc (1 at 2.85, 2 at 2.87 and 1 at 3.27 Å)"}, "lowest_mixture_of_other_formulas": [{"formula": "Sc2CuGa3", "space_group": "P3m1", "share_of_atoms": 0.643, "formation_energy_eV_per_atom": -0.629, "structure_is_by_analogy": true}, {"formula": "ScCu6Ga6", "space_group": "Immm", "share_of_atoms": 0.309, "formation_energy_eV_per_atom": -0.277, "structure_is_from": "Alexandria"}, {"formula": "ScGa3", "space_group": "Pm-3m", "share_of_atoms": 0.048, "formation_energy_eV_per_atom": -0.513, "structure_is_from": "the Materials Project"}], "energy_above_that_mixture_meV_per_atom": 0}, "structure": {"cell": {"a": 6.38, "b": 4.114, "c": 9.7}, "sites": [["Sc", "4c", 0.2444, 0.25, 0.1665], ["Cu", "4c", 0.4442, 0.25, 0.901], ["Ga", "4c", 0.0612, 0.25, 0.8409], ["Ga", "4c", 0.2691, 0.25, 0.4597]], "relaxed_in": "r²SCAN", "before_relaxation": {"source": "a calculated one from the Alexandria database", "space_group": "Pnma", "cell": {"a": 6.432, "b": 4.166, "c": 9.774}, "sites": [["Sc", "4c", 0.2405, 0.25, 0.1676], ["Cu", "4c", 0.4456, 0.25, 0.904], ["Ga", "4c", 0.0623, 0.25, 0.8385], ["Ga", "4c", 0.2739, 0.25, 0.4601]]}}, "notes_on_the_results": {"notes": ["Another structure of this formula, one from Alexandria in space group Cmcm, lies 2 meV per atom below the crystal, which counts as a tie, and has nearly the same volume.", "No lower state came from starting with parallel or opposed spins."]}, "run_times": {"relaxation_and_ground_state": ["The learned potential PET-MAD, first guess at the structure, which DFT may not use (16 atoms): 11 s on 4 vCPUs (Intel Xeon).", "r²SCAN single point, 3 runs (16 atoms): from 20 s (126 k-points, light settings) to 30 s (36 k-points, spin-polarised) on 4 vCPUs (Intel Xeon), summing to 74 s.", "r²SCAN single point, 9 runs: from 9 s (16 atoms, 126 k-points, spin-polarised, light settings) to 77 s (32 atoms, 72 k-points, spin-polarised, light settings) on 16 vCPUs (Intel Xeon), summing to 4.3 min.", "r²SCAN relaxation (16 atoms, 168 k-points, 7 steps): 27 s on 16 vCPUs (Intel Xeon).", "r²SCAN single point with band energies (16 atoms, 168 k-points, bands at 186 k-points): 30 s on 16 vCPUs (Intel Xeon).", "Together these used 90 vCPU-minutes."]}}